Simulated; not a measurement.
{"formula": "C22H22CoN4O6", "space_group": "P-1", "property": "relaxed structure and formation energy", "method": {"name": "r²SCAN+rVV10", "program": "dft", "known_error": "On molecular and organic crystals with hydrogen in our tests, none with a Hubbard U, it put 14 formation energies 0.1 eV per atom below their measured enthalpies, and made volumes 5% too small, on average. Its competing phases and elements may have used one too. Put on one zero, their energies agreed within 0.13 meV per atom in nine of ten, but about one magnetic run in fifty ended in another state."}, "notes": ["The hull is built from a list of measured and predicted phases of these elements, in the same method. Most of those were relaxed by a learned potential and then loosely by DFT, which in a few left the potential's cell as it was.", "In our tests the cohesive energies of 22 transition metals missed by 0.4 eV per atom on average, and a compound carries its elements' errors in proportion.", "The formation energy leaves out zero-point energy, which matters with so much hydrogen.", "An organic compound can lie far above the hull and still keep, since its bonds change only over high barriers.", "The groups are judged by their atoms' distances, and leave out bonds to metals.", "A label such as N1 counts that element's sites, in the structure's order.", "The formation energy is relative to N₂ molecules, H₂ molecules, ferromagnetic fcc Co (lower in r²SCAN+rVV10 than its usual form), graphite and O₂ molecules.", "Our list of phases has no other structure of this formula, so none was compared.", "Without a U, the gap in r²SCAN+rVV10 of a compound with moments on an open d shell can be several times too narrow.", "r²SCAN+rVV10 can choose the wrong magnetic order, or give one to a crystal that really has none."], "caution": "Some of these results are doubtful; see the notes after them.", "structure": {"cell": {"a": 6.606, "b": 8.459, "c": 9.787, "alpha": 96.05, "beta": 94.95, "gamma": 93.97}, "sites": [["N", "2i", 0.0124, 0.5373, 0.5663], ["N", "2i", 0.1, 0.7668, 0.9591], ["H", "2i", 0.0121, 0.7574, 0.7517], ["H", "2i", 0.1536, 0.8927, 0.4026], ["H", "2i", 0.195, 0.7547, 0.1638], ["H", "2i", 0.1835, 0.2682, 0.5124], ["H", "2i", 0.1781, 0.2259, 0.6868], ["H", "2i", 0.2995, 0.3514, 0.8828], ["H", "2i", 0.2922, 0.8276, 0.6327], ["H", "2i", 0.3347, -0.0042, 0.8716], ["H", "2i", 0.3305, 0.4873, 0.1213], ["H", "2i", 0.3516, 0.1202, 1.0015], ["H", "2i", 0.3889, 0.336, 0.6385], ["Co", "1a", 0, 0, 0], ["C", "2i", 0.0843, 0.6941, 0.8306], ["C", "2i", 0.1245, 0.4666, 0.6529], ["C", "2i", 0.1535, 0.5439, 0.796], ["C", "2i", 0.188, 0.6923, 0.0608], ["C", "2i", 0.2463, 0.4691, 0.9026], ["C", "2i", 0.263, 0.5445, 0.0364], ["C", "2i", 0.2229, 0.3152, 0.6196], ["C", "2i", 0.3055, 0.9385, 0.4457], ["C", "2i", 0.3418, 0.0708, 0.2305], ["C", "2i", 0.382, 0.9036, 0.5744], ["C", "2i", 0.4231, 0.0349, 0.3704], ["O", "2i", 0.1565, 0.0272, 0.1928], ["O", "2i", 0.2645, 0.0844, 0.9133], ["O", "2i", 0.4625, 0.1396, 0.1581]], "relaxed_in": "r²SCAN+rVV10", "before_relaxation": {"source": "a measured one from the Crystallography Open Database", "space_group": "P-1", "cell": {"a": 6.728, "b": 8.618, "c": 10.056, "alpha": 97.3, "beta": 97.19, "gamma": 92.05}, "sites": [["N", "2i", 0.0076, 0.5344, 0.5679], ["N", "2i", 0.1008, 0.7653, 0.9549], ["H", "2i", 0.031, 0.7488, 0.7589], ["H", "2i", 0.1805, 0.9063, 0.4058], ["H", "2i", 0.1933, 0.7334, 0.1426], ["H", "2i", 0.2282, 0.3113, 0.5135], ["H", "2i", 0.2291, 0.2594, 0.6574], ["H", "2i", 0.2931, 0.3711, 0.8761], ["H", "2i", 0.3063, 0.8542, 0.6182], ["H", "2i", 0.307, 0.02, 0.877], ["H", "2i", 0.3135, 0.4894, 0.0976], ["H", "2i", 0.33, 0.109, 0.991], ["H", "2i", 0.3976, 0.3775, 0.6306], ["Co", "1a", 0, 0, 0], ["C", "2i", 0.0887, 0.6955, 0.8276], ["C", "2i", 0.134, 0.4773, 0.6478], ["C", "2i", 0.1574, 0.5473, 0.7917], ["C", "2i", 0.1842, 0.6868, 0.0533], ["C", "2i", 0.244, 0.4698, 0.8954], ["C", "2i", 0.2566, 0.5403, 0.027], ["C", "2i", 0.2581, 0.3447, 0.6089], ["C", "2i", 0.3091, 0.9442, 0.4436], ["C", "2i", 0.3422, 0.0644, 0.232], ["C", "2i", 0.3845, 0.9128, 0.5707], ["C", "2i", 0.4231, 0.0317, 0.3716], ["O", "2i", 0.1613, 0.0216, 0.1912], ["O", "2i", 0.2544, 0.0878, 0.9199], ["O", "2i", 0.4588, 0.1284, 0.1651]]}}, "values": {"formation_energy_eV_per_atom": -0.254, "energy_above_hull_meV_per_atom": 194, "cohesive_energy_eV_per_atom": 5.02, "band_gap_eV": 1.47, "gap_is_direct": false, "least_direct_gap_eV": 1.52, "density_g_per_cm3": 1.53, "volume_Å3_per_atom": 9.82, "magnetic_order": "ferromagnetic", "kind_of_order_is_decided_in_this_method": false, "net_moment_μB_per_formula_unit": 3.0, "covalent_groups_of_non_metals_per_formula_unit": {"C14H14N4": 1, "C8H4O4": 1, "H2O": 2}, "dimensions_of_bonding": 2, "is_polar": false, "nearest_neighbours_Å": {"H–O": 0.98, "H–C": 1.08, "C–O": 1.26, "N–C": 1.3, "C–C": 1.38, "Co–O": 2.05}, "neighbours": {"N1": "1 C at 1.30 Å and 1 N at 1.37 Å (C–N–N 115°)", "N2": "2 C at 1.33 and 1.34 Å (118° apart) and 1 Co at 2.13 Å", "H1, H2, H3, H4, H5, H6, H7, H9 and H11": "1 C at 1.08 to 1.10 Å", "H8": "1 O at 0.98 Å, facing 1 O at 1.84 Å (O–H···O 159°)", "H10": "1 O at 1.00 Å, facing 1 O at 1.63 Å (O–H···O 165°)", "Co": "4 O (2 at 2.05 and 2 at 2.12 Å) and 2 N at 2.13 Å [CoO₄N₂ octahedron, angles 87 to 93°]", "C1 and C4": "1 H at 1.08 Å, 1 N at 1.33 to 1.34 Å and 1 C at 1.38 to 1.40 Å (N–C–C 122 to 123°)", "C2": "1 N at 1.30 Å and 2 C at 1.47 and 1.49 Å", "C3 and C11": "3 C at 1.40 to 1.50 Å", "C5, C6, C8 and C10": "1 H at 1.08 Å and 2 C at 1.38 to 1.40 Å (C–C–C 119 to 120°)", "C7": "3 H (1 at 1.08, 1 at 1.09 and 1 at 1.10 Å) and 1 C at 1.49 Å", "C9": "2 O at 1.26 and 1.27 Å (125° apart) and 1 C at 1.50 Å", "O1": "1 C at 1.27 Å and 1 Co at 2.05 Å (C–O–Co 130°)", "O2": "2 H at 0.98 and 1.00 Å (103° apart) and 1 Co at 2.12 Å", "O3": "1 C at 1.26 Å"}, "lowest_mixture_of_other_formulas": [{"formula": "C", "share_of_atoms": 0.391}, {"formula": "NH3·H2O", "space_group": "Pbca", "share_of_atoms": 0.382, "formation_energy_eV_per_atom": -0.675}, {"formula": "(NH4)2CO3·H2O", "space_group": "Pnma", "share_of_atoms": 0.154, "formation_energy_eV_per_atom": -0.855, "structure_is_from": "OQMD"}, {"formula": "H2O", "space_group": "R-3", "share_of_atoms": 0.054, "formation_energy_eV_per_atom": -1.067, "structure_is_from": "the Materials Project"}, {"formula": "Co", "share_of_atoms": 0.018}], "energy_above_that_mixture_meV_per_atom": 194}, "measured": ["Measured at 298 K: a = 6.728 Å, b = 8.618 Å, c = 10.056 Å, α = 97.30°, β = 97.19° and γ = 92.05° (Maity et al., CrystEngComm, 2014; COD 7217258). The relaxed volume is 5.7% smaller. In the measured cell, the relaxed fractional coordinates put the farthest atom 0.57 Å from its measured place. One C atom's nearest N in the measured crystal lies at 1.25 Å, and in the relaxed one those two lie 1.30 Å apart. Either the calculation or the measurement may be at fault, since published coordinates are often much less sure than the cell."], "notes_on_the_results": {"notes": ["DFT reaches this structure both by itself and after a learned potential has taken the relaxation's first steps. No distortion of lower symmetry was looked for, except any that an order of spins or orbitals brings, so the crystal may be unstable against one.", "Another state ties with parallel spins, which are shown by convention.", "The lowest orders that were compared lie within 1 meV per magnetic atom of each other, so in this method the crystal would order only below about 10 K, if at all, unless other pairs of spins couple more strongly.", "Its volume ends 6% smaller than in the measured structure from which it began. The calculation leaves out thermal and zero-point expansion.", "The strongest bonds, judged by their lengths, form layers, and the shortest contact between those is H–O at 1.84 Å. Between atoms other than H it is O–O at 2.78 Å.", "The magnetic order is undecided, since the lowest states are too close to rank with confidence.", "The gap depends on the order: in r²SCAN+rVV10 and on the same k-points, another state, with opposed spins and no net moment, has a gap that is 0.06 eV wider.", "The band gap is indirect, from Γ to the zone-boundary point k = (0, 0, 0.5). Both edges of the gap belong to the minority spin. The least direct gap within one spin lies at the zone-boundary point k = (0, 0, 0.5). Here k is in the reciprocal axes of the conventional cell."]}, "run_times": {"relaxation_and_ground_state": ["The learned potential PET-OMat, first guess at the structure, which DFT may not use (55 atoms): 20 s on 4 vCPUs (Intel Xeon).", "r²SCAN+rVV10 single point, 16 runs: from 9 s (55 atoms, 18 k-points, light settings) to 31 s (110 atoms, 12 k-points, spin-polarised, light settings) on 16 vCPUs (AMD EPYC), summing to 5.5 min.", "r²SCAN+rVV10 relaxation, 6 runs (spin-polarised): from 17 s (55 atoms, 18 k-points, 2 steps) to 92 s (110 atoms, 48 k-points, 2 steps) on 16 vCPUs (AMD EPYC), summing to 5.8 min.", "r²SCAN+rVV10 single point with band energies, 2 runs (55 atoms, 96 k-points, spin-polarised): 66 s (bands at 14 k-points) and 86 s (bands at 87 k-points) on 16 vCPUs (AMD EPYC).", "Together these used 3.7 vCPU-hours."]}}